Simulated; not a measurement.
{"formula": "RbSbS2", "space_group": "P-1", "property": "point defect", "of": {"defect": "interstitial S"}, "method": {"name": "DD-RSH-CAM supercell at one k-point, with the atoms held where r²SCAN+rVV10 left them after a search in PBEsol, and corrected for its size", "program": "VASP 6.6.1, with our DFT code for the band gap and the permittivities, and pydefect 0.10.1 for the correction"}, "notes": ["Charges from +2 to −2 were calculated, in a supercell of 48 atoms whose images lie 10.2 Å apart. There, at one mean-value k-point, away from Γ, VASP relaxed 16 defect structures with PBEsol, and then, with r²SCAN+rVV10, the best at each charge that the defect held. A relaxation stops, often at its first step in the second functional, once it is predicted to gain under 4 meV more in the first or 8 meV in the second, and that gain is counted. One that runs out of steps may have up to 50 meV left. The size correction (after Kumagai and Oba) uses a static permittivity of 6 to 46 by axis.", "Only its likeliest places were calculated, so a lower one may have been missed. Only the nearest neighbours are listed, so longer bonds may be left out.", "The remaining notes are on the crystal's structure and ground state.", "A measured crystal that otherwise matches it is reported with a distortion to a lower symmetry, which the calculated one lacks.", "The gap in r²SCAN+rVV10 is typically 20 to 30% too narrow, by our tests."], "caution": "Some of these results are doubtful; see the notes after them.", "values": {"host_band_gap_eV": 3.26, "stable_charges": [2, 0, -2], "transition_levels": [{"charges": "+2/0", "above_valence_band_eV": 1.03, "below_conduction_band_eV": 2.23}, {"charges": "0/-2", "above_valence_band_eV": 2.2, "below_conduction_band_eV": 1.07}]}, "structure": {"cell": {"a": 6.45, "b": 6.467, "c": 12.095, "alpha": 101.11, "beta": 99.47, "gamma": 103.97}, "sites": [["Rb", "2i", 0.1702, 0.4361, 0.3466], ["Rb", "2i", 0.2118, 0.8907, 0.0778], ["Sb", "2i", 0.2843, 0.9877, 0.5868], ["Sb", "2i", 0.3051, 0.4161, 0.8463], ["S", "2i", 0.2611, 0.0235, 0.8179], ["S", "2i", 0.2915, 0.3754, 0.6239], ["S", "2i", 0.3056, 0.4226, 0.0922], ["S", "2i", 0.3285, 0.983, 0.3665]], "relaxed_in": "r²SCAN+rVV10", "starting_structure": "a calculated one from the Materials Project"}, "ground_state": {"method": "r²SCAN+rVV10", "program": "our DFT code", "energy_above_hull_meV_per_atom": 0, "magnetic_order": "none"}, "notes_on_the_results": {"notes": ["VASP then ran DD-RSH-CAM on six of the defect's structures and on the perfect cell, with the atoms held. Those are the states that were stable in r²SCAN or might become so, and the hybrid hasn't tested any other charge. The valence-band top is the perfect cell's highest level, moved by r²SCAN's step from its k-point to the true top, and the gap of 3.3 eV is DD-RSH-CAM's by our DFT code. These values leave out spin–orbit coupling, which hardly changes the ground state's gap. DD-RSH-CAM's share of exact exchange falls from 100% at short range to 19% at long range, which is the inverse of the crystal's electronic permittivity, and is half way between at 0.4 Å.", "As the Fermi level rises through the gap, the defect's charge goes from +2 to 0, then −2. (+2/0) lies 1.03 eV above the valence-band top and 2.23 eV below the conduction-band bottom. It takes more than one electron at once (negative U), and there the charge +1 lies 0.18 eV higher. (0/−2) lies 2.20 eV above the valence-band top and 1.07 eV below the conduction-band bottom. It takes more than one electron at once (negative U), and there the charge −1 lies 0.68 eV higher.", "Counting from the valence-band top, the study from r²SCAN+rVV10's energies, in HSE06's gap of 2.7 eV, has (+2/0) at 0.59 eV; (0/−2) at 1.72 eV. That puts (+2/0) 2.10 eV and (0/−2) 0.98 eV below HSE06's conduction-band bottom.", "At a charge of −2, it has 2 Sb at 2.55 to 2.68 Å, 2 S at 2.97 to 3.01 Å and 3 Rb at 3.20 to 3.44 Å, and 3 S atoms have moved 0.7 to 0.9 Å away from it. At a charge of 0, it has 1 S at 2.07 Å, and one S atom has moved 1.0 Å away from it. At a charge of +2, it has 2 S at 2.07 Å, and one S atom has moved 0.8 Å towards it.", "At a charge of +1, DD-RSH-CAM leaves a force of 0.9 eV/Å, net of any in the perfect cell, on an atom of a localised state that misses being stable by 0.18 eV, so that state might gain up to some tenths of an eV by relaxing.", "The remaining notes are on the crystal's structure and ground state.", "Only estimates put some other structures of this formula higher, so one may still be lower. They rest partly on a stored DFT result in our DFT code's r²SCAN, shifted by a fit to the scale of our DFT code's r²SCAN+rVV10, and partly on a structure that a learned potential relaxed, and DFT didn't."], "on_the_method": {"known_error": "This sort of defect wasn't checked systematically, but donors' levels deeper than 0.1 eV were 0.4 eV from measured ones on average, and anion vacancies' 0.2 eV."}}, "run_times": {"this_property": ["Our DFT code, r²SCAN DFPT permittivity and Born charges with their ground state (16 atoms, 40 k-points, further k-points of its own for the field's response): 21 s on 16 vCPUs (AMD EPYC).", "Our DFT code, RPA@r²SCAN dielectric matrix at one q-point with its ground state (16 atoms, 2 k-points, 1,954 empty bands, 150 eV screening cutoff): 2.5 min on 16 vCPUs (Intel Xeon).", "Our DFT code, DD-RSH-CAM single point (16 atoms, 24 k-points): 2.1 min on 32 vCPUs (Intel Xeon).", "Our DFT code, DD-RSH-CAM's screened stand-in single point with band energies (16 atoms, 24 k-points, bands at 4 k-points): 2.9 min on 32 vCPUs (Intel Xeon).", "Our DFT code, r²SCAN single point (16 atoms, 24 k-points): 12 s on 4 vCPUs (AMD EPYC).", "Our DFT code, r²SCAN single point (16 atoms, 100 k-points): 13 s on 16 vCPUs (AMD EPYC).", "Our DFT code, r²SCAN single point with band energies, 3 runs (16 atoms, 24 k-points): from 10 s (bands at 15 k-points) to 16 s (bands at 109 k-points) on 16 vCPUs (AMD EPYC), summing to 38 s.", "Our DFT code, HSE06 single point with band energies (16 atoms, 24 k-points, bands at 4 k-points): 2.9 min on 32 vCPUs (Intel Xeon).", "Our DFT code, r²SCAN single point with band energies (16 atoms, 50 k-points, bands at 4 k-points): 7 s on 16 vCPUs (AMD EPYC).", "Our DFT code, r²SCAN DFPT Γ-point phonons, permittivity and Born charges with their ground state (16 atoms, 40 k-points, further k-points of its own for the field's response): 43 s on 16 vCPUs (AMD EPYC).", "Our DFT code, r²SCAN DFPT Γ-point phonons with their ground state (16 atoms, 160 k-points): 4.2 min on 16 vCPUs (Intel Xeon).", "pydefect, finite-size charge corrections, 27 runs: 2 to 4 s each on 4 vCPUs, summing to 71 s.", "Its runs, timed or not, include those on the perfect crystal, and the semilocal search for the defect's structures."]}}